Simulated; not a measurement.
{"formula": "Rb2Al2Si3O10", "space_group": "Fdd2", "property": "band gap under pressure", "method": {"name": "r²SCAN, from cells of slightly less and more volume with the shape and atoms relaxed, at 0 K", "program": "dft", "known_error": "In our tests of r²SCAN on nine mostly stiff crystals without moments, the gap's dE/d ln V was on average 1.0 eV from the measured one and its dE/dP 7 meV per GPa, though a soft crystal's error per GPa can be many times that."}, "notes": ["The remaining notes are on the crystal's structure and ground state.", "The gap in r²SCAN is typically 20 to 30% too narrow, by our tests."], "values": {"gap_slope_with_pressure_meV_per_GPa": 221, "gap_slope_with_log_volume_eV": -6.53, "least_direct_gap_slope_with_log_volume_eV": -6.53, "hydrostatic_bulk_modulus_GPa": 29.6}, "structure": {"cell": {"a": 17.266, "b": 18.605, "c": 6.522}, "sites": [["Rb", "16b", 0.0464, 0.187, 0], ["Al", "16b", 0.04, 0.0933, 0.4887], ["Si", "8a", 0, 0, 0.8714], ["Si", "16b", 0.1022, 0.4668, 0.7471], ["O", "16b", 0.0452, 0.0595, 0.7384], ["O", "16b", 0.0548, 0.4175, 0.9058], ["O", "16b", 0.0599, 0.1861, 0.4813], ["O", "16b", 0.0633, 0.459, 0.5171], ["O", "16b", 0.1033, 0.0501, 0.317]], "relaxed_in": "r²SCAN", "starting_structure": "a calculated one from the Materials Project"}, "ground_state": {"method": "r²SCAN", "program": "dft", "energy_above_hull_meV_per_atom": 14, "band_gap_eV": 5.46, "magnetic_order": "none"}, "notes_on_the_results": {"notes": ["With 2% less and more volume (steps of 0.02 in ln V), and the shape and atoms relaxed, the pressure changes by +0.67 and −0.52 GPa, which is a bulk modulus of 29.6 GPa. Each 1% of volume changes a by 0.43%, b by 0.30% and c by 0.27%.", "The r²SCAN gap changes by +129 meV when squeezed and by −132 meV when stretched, so dE/d ln V is −6.53 eV and dE/dP is 220.8 meV per GPa.", "The gap stays direct, so the least direct gap has nearly the same slope."]}, "run_times": {"this_property": ["r²SCAN relaxation in a fixed cell, 8 runs (34 atoms, 81 k-points): from 25 s (2 steps) to 54 s (6 steps) on 16 vCPUs (AMD EPYC), summing to 5.5 min.", "r²SCAN single point with band energies, 3 runs (34 atoms, 24 k-points, bands at 36 k-points): 17 to 19 s each on 16 vCPUs (AMD EPYC), summing to 54 s.", "Together these used 1.7 vCPU-hours."]}}